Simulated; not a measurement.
{"formula": "MnN", "space_group": "Pmmn", "property": "plasma frequency and Fermi velocity", "method": {"name": "r²SCAN", "program": "The DFT code and BoltzTraP2 26.3.1", "known_error": "In our tests on 28 metals, its plasma frequencies missed the measured ones by 13% in the median and were mostly too high, most of all in the magnets Fe and FeSn, at 1.7 and 2.6 times the measured."}, "notes": ["BoltzTraP2 interpolated the bands from 252 irreducible k-points. The sums over the Fermi surface are at 300 K, without spin–orbit coupling. The plasma frequency is Drude's, unscreened. All electrons are taken to have one mean free path λ, which isn't calculated. Correlations that make electrons heavier are left out.", "These are the figures of the magnetic order that is given, and can change much with that order.", "The remaining notes are on the crystal's structure and ground state.", "r²SCAN can give a metal moments that are too large, or that the real one lacks, and can choose the wrong order.", "r²SCAN's large moments on Mn made several metals' volumes over 5% too large in our tests."], "values": {"plasma_frequency_eV": 2.44, "rms_fermi_velocity_1e5_m_per_s": 2.78, "resistivity_times_mean_free_path_1e-16_ohm_m2": 24.3, "lowest_plasma_frequency_eV": 1.38, "highest_plasma_frequency_eV": 3.34, "resistivity_times_mean_free_path_along_best_axis_1e-16_ohm_m2": 13.6, "resistivity_times_mean_free_path_along_worst_axis_1e-16_ohm_m2": 55.7}, "structure": {"origin_choice": 2, "cell": {"a": 3.477, "b": 9.763, "c": 4.124}, "sites": [["Mn", "2a", 0.25, 0.25, 0.0559], ["Mn", "4e", 0.25, 0.6, 0.4684], ["N", "2b", 0.25, 0.75, 0.1924], ["N", "4e", 0.25, 0.0878, 0.3491]], "relaxed_in": "r²SCAN", "starting_structure": "a calculated one from the Alexandria database"}, "ground_state": {"method": "r²SCAN", "program": "dft", "energy_above_hull_meV_per_atom": 174, "magnetic_order": "antiferromagnetic"}, "notes_on_the_results": {"notes": ["The plasma frequency is 3.34 eV along a, 2.19 along b and 1.38 along c, with a root mean square of 2.44. On their own k-mesh, these sums have 0.35 states per eV and atom at the Fermi level.", "The resistivity times λ is 13.6 × 10⁻¹⁶ Ω m² along a, 31.5 along b and 55.7 along c, with a harmonic mean of 24.3.", "The remaining notes are on the crystal's structure and ground state.", "The crystal lies 174 meV per atom above another structure of this formula, one from the Materials Project in space group Fm-3m."]}, "run_times": {"this_property": ["r²SCAN single point with band energies, 3 runs (12 atoms, 704 k-points, spin-polarised): from 42 s (bands at 252 k-points) to 51 s (bands at 320 k-points) on 16 vCPUs (AMD EPYC), summing to 2.3 min.", "BoltzTraP2, band interpolation and Boltzmann transport, 2 runs (12 atoms, 10 bands): 4 s (108 irreducible k-points) and 4 s (252 irreducible k-points) on 4 vCPUs (Intel Xeon).", "Together these used 38 vCPU-minutes."]}}